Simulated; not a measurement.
{"subject": "Segregation of O in place of N to the (11-21) twin boundary of TaN (WC type)", "series": ["Guests in place of N at the (11-21) twin boundary of TaN (WC type), in which the guest changes", "O in place of N at the grain boundaries of TaN (WC type), in which the boundary changes"], "method": "Plane-wave PAW r²SCAN, at a cutoff of 540 eV, with no spin–orbit coupling, zero-point energy or entropy. The periodic cell has 176 sites and one guest for every 0.66 nm² of the boundary, 8.2 Å from its images. Its size is fixed, and its second boundary, whose atoms are held, is 14.7 Å away. The learned potential PET-MAD proposed forms at the boundary from 30 starts. r²SCAN relaxed 4 of those forms, mostly the likeliest to be lowest. The perfect crystal, in a cell of 128 sites, was searched likewise. Throughout, the perfect crystal included, the guest replaces one N atom. It may prefer another sort of site, which isn't compared here. A guest beside a vacancy wasn't tried, and a large one may lie lower there. Relaxations ran to 0.015 eV/Å, looser than the program's default, on 6 k-points with a Gaussian smearing of 0.25 eV. Each energy is a single point on 31 k-points, at a smearing of 0.15 eV, with a search for lower electronic states, extrapolated to no smearing. In those the program solves a few k-points and interpolates to the rest, which isn't its default, and the search's trials take a coarser mesh. The other cells' meshes are about as dense. The other methods are such single points on r²SCAN's lowest structures, scaled to their own volume of TaN: PBEsol (510 eV, lengths × 0.9954) and RPBE (510 eV, lengths × 1.0098). Neighbours are an element's atoms up to 1.25 times as far as its nearest. A segregation energy is a form's energy less that of the guest's lowest form in the perfect crystal, so a negative one means that the boundary binds it. Whether the guest would dissolve or precipitate isn't tested.", "known_errors": "In our tests on 6 cases in conducting compounds, twice the area moved the lowest segregation energy by 0.03 eV on average (3% of the mean size, and at most 0.05 eV), and the change in the work of separation by 0.02 eV on average (2% of the mean size, and at most 0.03 eV). Harder searches on other potentials found a form over 0.05 eV lower, in the bulk or at the boundary, in 1 of 20 random cases, and on the faces in 1 of 20. The wider cells were of NiAl, RuAl and TiN, the searches were in those, ZrN and TaN, and neither had a silicide or an antisite.", "lab_check": "Too few measurements could be compared to pass or fail our segregation energies in conducting compounds. Against the only one, a loosely measured free energy in NiAl, r²SCAN bound the guest too strongly, by 438% of the measured size.", "clean_boundary": {"method": "r²SCAN", "crystal": "WC type", "disorientation_deg": 78.97, "energy_J_m2": 2.446, "excess_volume_A": 0.28, "work_of_separation_J_m2": 4.79, "roomiest_hole_radius_A": 1.85, "roomiest_hole_radius_in_the_bulk_A": 1.84, "repeat_in_coincidence_cells": 1, "found_by": "A search of 649 trials on interatomic potentials, ranked by the learned PET-MAD, varied the grains' slide, the boundary's number of atoms and its repeat, at the crystal's composition. r²SCAN relaxed the lowest candidates, and this is the lowest of those that ended soundly, or the simplest that ties with it."}, "in_the_perfect_crystal": [{"form": "in place of N", "r²SCAN": {"site_without_the_guest": {"neighbours": "6 Ta at a mean 2.23 Å and 8 N at a mean 2.92 Å", "Voronoi_volume_A3": 10.8}, "guest_to_neighbours_A": {"Ta": [2.25, 2.25, 2.25, 2.25, 2.25, 2.25], "N": [2.88, 2.88, 2.92, 2.92, 2.92, 2.92, 2.92, 2.92]}, "guest_Voronoi_volume_A3": 11.0, "largest_move_of_the_host_A": 0.03, "guest_Bader_charge_e": -1.33}}], "at_the_boundary": [{"form": "in place of N, 1.5 Å from the plane", "such_places_per_nm2": 12.15, "r²SCAN": {"site_without_the_guest": {"neighbours": "5 Ta at a mean 2.20 Å and 8 N at a mean 2.96 Å", "Voronoi_volume_A3": 11.6}, "guest_to_neighbours_A": {"Ta": [2.15, 2.19, 2.25, 2.27, 2.29], "N": [2.79, 2.86, 2.86, 2.89, 2.89, 3.04, 3.07, 3.18]}, "guest_Voronoi_volume_A3": 11.8, "largest_move_of_the_host_A": 0.08, "guest_Bader_charge_e": -1.33, "segregation_energy_eV": -0.6}}, {"form": "in place of N, on the plane (the roomiest site)", "such_places_per_nm2": 6.07, "r²SCAN": {"site_without_the_guest": {"neighbours": "6 Ta at a mean 2.30 Å and 8 N at a mean 3.04 Å", "Voronoi_volume_A3": 11.7}, "guest_to_neighbours_A": {"Ta": [2.13, 2.13, 2.43, 2.43, 2.45, 2.45], "N": [2.85, 2.85, 3.0, 3.0, 3.07, 3.07, 3.19, 3.19]}, "guest_Voronoi_volume_A3": 12.0, "largest_move_of_the_host_A": 0.04, "guest_Bader_charge_e": -1.34, "segregation_energy_eV": -0.25}}, {"form": "in place of N, 2.8 Å from the plane (the tightest site)", "such_places_per_nm2": 12.15, "r²SCAN": {"site_without_the_guest": {"neighbours": "6 Ta at a mean 2.23 Å and 8 N at a mean 2.93 Å", "Voronoi_volume_A3": 10.8}, "guest_to_neighbours_A": {"Ta": [2.25, 2.25, 2.25, 2.26, 2.26, 2.27], "N": [2.79, 2.89, 2.89, 2.9, 2.92, 2.92, 2.92, 3.05]}, "guest_Voronoi_volume_A3": 11.0, "largest_move_of_the_host_A": 0.04, "guest_Bader_charge_e": -1.34, "segregation_energy_eV": -0.01}}], "lowest_form": {"segregation_energy_eV": {"r²SCAN": -0.6, "PBEsol": -0.6, "RPBE": -0.62}, "agreement": "The methods agree on the sign. In r²SCAN, PBEsol and RPBE the boundary binds the guest. They span 0.02 eV, or 3% of the largest."}, "cohesion": {"method": "The cell is parted at a weak cut, though not the weakest, by 13 Å of vacuum, with a dipole correction, and relaxed. The change in the work of separation is the guest's energy on the faces less that in its lowest form at the boundary (Rice and Wang's measure), so a positive one strengthens it and a negative one embrittles it. This is ideal brittle parting, with no plasticity, and it matters only as far as the guest gathers there. r²SCAN relaxed 3 of the potential's forms on the faces.", "lab_check": "Too few measurements could be compared to pass or fail our changes to cohesion in conducting compounds. r²SCAN had the right sign for 0 of 2 guests that mechanical tests find to strengthen NiAl's boundaries, or for 2 of 2 with the guest left where the cut finds it. No other compound was checked.", "doubts": ["Some of these results are doubtful; see the notes after them."], "with_the_guest_in_its_lowest_form_on_or_just_under_either_face": {"form": "in place of N, in the outermost plane of a face that ends in N and Ta", "r²SCAN": {"site_without_the_guest": {"neighbours": "3 Ta at a mean 2.14 Å"}, "guest_to_neighbours_A": {"Ta": [2.04, 2.06, 2.5], "N": [2.8, 2.81, 2.83, 2.89]}, "largest_move_of_the_host_A": 0.16, "guest_Bader_charge_e": -1.26, "change_in_work_function_eV": -0.16, "segregation_energy_eV": -2.25}, "change_in_work_of_separation_eV_per_guest": {"r²SCAN": -1.65, "PBEsol": -1.68, "RPBE": -1.59}, "at_this_coverage": {"r²SCAN": {"J_m2": -0.4, "percent_of_the_clean_work": -8.4}}, "agreement": "The methods agree on the sign. In r²SCAN, PBEsol and RPBE it lowers the work of this parting, which may not be the easiest. They span 0.09 eV, or 5% of the largest."}, "with_the_guest_left_where_that_cut_finds_it": "That cut misses the guest, which stays 1.2 Å under a face.", "notes_on_the_results": {"doubts": ["In r²SCAN, on the faces, the cell without the guest is magnetic, which may be an artefact."]}}, "structure": {"about": "The lowest form at the boundary, relaxed in r²SCAN, in Å, from the guest outwards. The boundary is normal to z.", "cell": [[5.086, 6.474, 0.0], [-5.086, 6.474, 0.0], [0.0, 0.0, 29.35]], "atoms": "O 0.00 0.00 0.00; Ta -0.85 0.58 -1.89; Ta 1.70 1.26 -0.54; Ta -0.85 -2.02 -0.54; Ta 1.67 -1.36 0.71; Ta -0.92 1.96 0.73; N -0.01 2.52 -1.20; N 0.00 -1.37 -2.51; N -2.34 0.62 1.53; N 2.53 -0.70 -1.20; N -2.53 -0.71 -1.20; N 0.18 -2.62 1.53; Ta -1.30 -1.39 2.40; N 0.36 -0.03 3.05; N 2.72 0.61 1.53; Ta 1.26 1.88 2.37; Ta 1.70 -0.09 -3.18; Ta -3.39 1.24 -0.54; Ta 1.70 -2.67 -1.88; Ta -3.44 -1.34 0.71; N 0.00 1.19 -3.83; N -2.53 1.86 -2.53; N 2.55 1.86 -2.53; Ta -1.33 1.21 3.62; N 2.54 -3.22 0.02; N 2.54 3.23 0.01; N 0.00 -3.95 -1.21; N 0.18 3.85 1.54; Ta 1.21 -2.02 3.62; Ta -0.84 3.15 -3.18; Ta 1.71 3.80 -1.87; Ta -0.84 4.49 -0.54; Ta -0.84 -0.76 -4.49; Ta -3.38 -0.09 -3.18; Ta 4.25 0.57 -1.87; Ta -0.84 -3.33 -3.18; Ta 3.81 -1.36 2.38; Ta -0.89 -4.58 0.71; N -2.18 -0.74 4.30; N -2.17 3.20 3.06; N 0.37 2.50 4.29; N -2.18 -3.26 3.08; N -2.54 -2.04 -3.83; N 2.55 -2.04 -3.83; Ta 1.20 0.54 4.95; N 2.91 -0.74 4.29; Ta 1.26 -4.61 2.38; Ta 3.76 1.22 3.62; Ta 1.70 2.48 -4.49; N -4.72 -0.02 3.07; N 0.01 5.10 -2.53; N -2.54 0.52 -5.14; N 2.55 0.52 -5.14; N 0.36 -1.41 5.61; Ta -1.34 -2.70 4.97; N 0.01 -2.71 -5.14; N 0.37 -3.98 4.29; Ta 1.21 4.46 3.63; Ta -0.84 1.81 -5.80; Ta 1.70 -1.43 -5.80; Ta 4.24 -0.76 -4.49; Ta 1.70 -4.00 -4.49; N -2.18 1.83 5.61; Ta -3.88 0.54 4.96; N 0.01 3.76 -5.14; Ta -1.34 3.77 4.96; Ta -1.34 -0.12 6.27; N 0.01 -0.14 -6.45; N 0.00 -6.47 0.01; N 0.01 -5.28 -3.83; N 2.90 1.83 5.61; Ta -3.38 -1.43 -5.80; N 0.36 1.17 6.92; Ta 1.20 3.12 6.27; Ta 1.21 -3.36 6.26; Ta 3.75 -0.12 6.26; Ta 1.70 1.14 -7.10; Ta -0.84 -2.10 -7.10; Ta -0.84 -4.67 -5.80; N -2.19 -2.07 6.92; N 0.36 5.07 5.61; N -2.54 3.09 -6.45; N 2.55 3.09 -6.45; Ta 1.21 -0.78 7.57; N 2.90 -2.07 6.92; Ta -3.39 1.14 -7.10; Ta -1.34 2.45 7.57; N 0.00 2.42 -7.76; N -2.54 -0.82 -7.76; N 2.55 -0.82 -7.76; Ta -0.84 4.38 -7.10; Ta -0.84 0.47 -8.41; N -2.19 0.50 8.23; Ta -3.88 -0.78 7.57; N 0.36 -2.74 8.23; Ta -1.34 -4.02 7.58; N 0.36 -5.30 6.92; N 2.90 0.50 8.23; N 0.00 -4.05 -7.76; Ta 1.70 -2.77 -8.41; N 0.01 6.33 -6.45; N 0.36 3.74 8.23; Ta -1.34 -1.45 8.88; Ta 1.20 1.79 8.88; N 0.00 -1.48 -9.06; Ta 1.70 3.71 -8.41; Ta 4.24 0.47 -8.41; N 0.36 -0.16 9.54; N -2.54 1.75 -9.06; N 2.54 1.75 -9.06; Ta 3.75 -1.45 8.88; Ta 1.70 -0.19 -9.72; Ta 1.20 -4.69 8.88; Ta -0.84 3.05 -9.72; N -2.19 3.08 9.54; Ta -3.38 -0.19 -9.72; Ta -1.34 1.12 10.19; Ta -0.84 -3.43 -9.72; N 0.00 4.99 -9.06; N -2.19 -3.40 9.54; N 0.00 1.08 -10.38; Ta 1.20 -2.11 10.19; N -4.73 -0.16 9.54; N 2.54 -2.15 -10.38; N -2.55 -2.15 -10.38; Ta 3.75 1.12 10.19; N -2.19 -0.83 10.84; N 0.36 2.41 10.84; Ta -0.85 -0.87 -11.05; Ta 1.20 4.36 10.19; N 2.90 -0.83 10.84; Ta 1.69 2.36 -11.05; Ta 1.20 0.46 11.50; N 0.36 -4.07 10.84; N 0.00 -5.39 -10.38; Ta 4.24 -0.87 -11.05; N 2.54 0.36 -11.61; N -2.55 0.36 -11.61; Ta -1.34 -2.78 11.50; Ta 1.69 -4.11 -11.05; N -0.01 -2.87 -11.61; Ta -3.88 0.46 11.50; Ta -1.34 3.70 11.50; N -0.01 3.60 -11.61; N 0.36 -1.49 12.15; Ta -0.90 1.71 -12.30; N -2.18 1.74 12.15; Ta 1.64 -1.53 -12.30; N 2.90 1.74 12.15; Ta -3.44 -1.53 -12.30; Ta -1.34 -0.20 12.81; N 0.36 4.98 12.15; N 0.18 -0.26 -13.13; Ta 1.20 3.04 12.81; Ta -0.90 -4.77 -12.30; Ta 1.20 -3.44 12.81; Ta 3.75 -0.20 12.81; N 0.37 1.08 13.47; N -2.36 2.98 -13.13; N 2.72 2.98 -13.13; N -2.18 -2.16 13.47; N 2.91 -2.16 13.47; Ta -1.28 -1.53 -13.96; Ta 1.26 1.71 -13.96; Ta 1.21 -0.88 14.14; Ta -1.33 2.36 14.14; N 0.37 -5.39 13.47; N 0.18 6.22 -13.13; Ta 3.80 -1.53 -13.96; Ta -3.87 -0.88 14.14; Ta -1.33 -4.11 14.14; Ta 1.26 -4.77 -13.96; N -2.18 0.36 -14.65; N 0.37 -2.87 -14.65; N 2.91 0.36 -14.65; N 0.37 3.60 -14.65"}, "run_times": ["relaxations with the learned potential PET-MAD, which propose the guest's sites, 3 runs (128 to 176 atoms): 92 to 190 s each on 16 vCPUs (Intel Xeon).", "r²SCAN relaxation, 2 runs (128 atoms): 329 to 571 s each on 8 vCPUs (Intel Xeon).", "r²SCAN single point, with a search for lower electronic states, in the DFT code, 3 runs (128 to 176 atoms): 715 to 1,438 s each on 16 vCPUs (Intel Xeon).", "PBEsol stresses of the perfect crystal, for its lattice, in the DFT code (2 atoms): 7 s on 16 vCPUs (AMD EPYC).", "PBEsol single point, with a search for lower electronic states, in the DFT code, 2 runs (128 atoms): 342 to 375 s each on 16 vCPUs (AMD EPYC, Intel Xeon).", "RPBE stresses of the perfect crystal, for its lattice, in the DFT code (2 atoms): 10 s on 16 vCPUs (AMD EPYC).", "RPBE single point, with a search for lower electronic states, in the DFT code, 2 runs (128 atoms): 832 to 957 s each on 16 vCPUs (Intel Xeon).", "r²SCAN relaxation, in which at least one calculation stopped for want of memory, 6 runs: 285 to 949 s each on 8 vCPUs (AMD EPYC, Intel Xeon).", "r²SCAN relaxation, 4 runs (176 atoms): 475 to 798 s each on 16 vCPUs (AMD EPYC, Intel Xeon).", "r²SCAN relaxation, 7 runs (176 atoms): 15 to 146 s each on one H100.", "r²SCAN single point, with a search for lower electronic states, in the DFT code, 6 runs (176 atoms): 58 to 279 s each on one H100.", "PBEsol single point, with a search for lower electronic states, in the DFT code, 5 runs (176 atoms): 31 to 68 s each on one H100.", "RPBE single point, with a search for lower electronic states, in the DFT code, 5 runs (176 atoms): 32 to 122 s each on one H100."]}